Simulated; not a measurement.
{"formula": "ZnS", "space_group": "F-43m", "property": "point defect", "of": {"defect": "C on S's site"}, "method": {"name": "DD-RSH-CAM supercell at one k-point, with the atoms relaxed from where r²SCAN left them after a search in PBEsol, and corrected for its size, with r²SCAN's changes of energy in a larger supercell of 128 atoms", "program": "VASP 6.6.1, with our DFT code for the band gap and the permittivities, and pydefect 0.10.1 for the correction", "known_error": "This sort of defect wasn't checked systematically, but donors' levels deeper than 0.1 eV were 0.4 eV from measured ones on average, and anion vacancies' 0.2 eV; those tests had no larger supercell and no relaxation in the hybrid. This method failed a later check on impurities of many sorts, though it would have passed without the cases in Ge. It missed 6 of 24 measured levels, and we allowed at most a fifth. With each missed one put at a band edge, it was off by 19% of the gap on average, and a guess of mid-gap by 28%. That leaves out 82 more, which it hadn't settled or hadn't been run for. Of the 17 in hosts other than Ge it missed 3, and was off by 14%, against that guess's 25%."}, "notes": ["VASP then relaxed the perfect cell and eight of the defect's structures in DD-RSH-CAM, on the same lattice. The perfect cell's atoms hardly moved. The valence-band top is the perfect cell's highest level, moved by r²SCAN's step from its k-point to the true top, and the gap of 4.1 eV is DD-RSH-CAM's by our DFT code. DD-RSH-CAM's share of exact exchange falls from 100% at short range to 18% at long range, which is the inverse of the crystal's electronic permittivity, and is half way between at 0.4 Å.", "The remaining notes are on the crystal's structure and ground state.", "The gap in r²SCAN is typically 20 to 30% too narrow, by our tests."], "caution": "Some of these results are doubtful; see the notes after them.", "values": {"host_band_gap_eV": 4.09, "stable_charges": [4, 2, 1, 0, -1, -2], "further_charges_may_be_stable": true, "transition_levels": [{"charges": "+4/+2", "above_valence_band_eV": 0.42, "below_conduction_band_eV": 3.67}, {"charges": "+2/+1", "above_valence_band_eV": 0.81, "below_conduction_band_eV": 3.28}, {"charges": "+1/0", "above_valence_band_eV": 1.07, "below_conduction_band_eV": 3.01}, {"charges": "0/-1", "above_valence_band_eV": 1.61, "below_conduction_band_eV": 2.47}, {"charges": "-1/-2", "above_valence_band_eV": 2.64, "below_conduction_band_eV": 1.44}], "capture_of_a_carrier": {"charge_before": 0, "captures": "electron", "zero_phonon_line_eV": 2.47, "relaxation_energy_eV": 0.76, "mean_phonon_energy_meV": 24, "huang_rhys_factor": 31.9, "classical_barrier_to_nonradiative_capture_eV": 0.96, "emission_peak_if_radiative_eV": 1.71, "emission_width_at_300_K_eV": 0.48}}, "structure": {"cell": {"a": 5.39}, "sites": [["Zn", "4a", 0, 0, 0], ["S", "4c", 0.25, 0.25, 0.25]], "relaxed_in": "r²SCAN", "starting_structure": "a measured one from the Crystallography Open Database"}, "ground_state": {"method": "r²SCAN", "program": "our DFT code", "energy_above_hull_meV_per_atom": 0, "magnetic_order": "none"}, "notes_on_the_results": {"notes": ["Charges from +4 to −2 were calculated, in a supercell of 54 atoms whose images lie 11.4 Å apart. There, at one mean-value k-point, away from Γ, VASP relaxed 23 defect structures with PBEsol, and then, with r²SCAN, the best at each charge that the defect held. A relaxation stops, often at its first step in the second functional, once it is predicted to gain under 4 meV more in the first or 8 meV in the second, and that gain is counted. One that runs out of steps may have up to 50 meV left. The size correction (after Kumagai and Oba) uses a static permittivity of 8.5.", "With r²SCAN, VASP also relaxed the states that are stable or nearly so in a larger supercell, of 128 atoms whose images lie 15.2 Å apart, and corrected them likewise. That changed their energies by −0.03 eV at +3, −0.13 eV at +2, −0.14 eV at +1, +0.07 eV at 0, +0.03 eV at −1 and +0.02 eV at −2. DD-RSH-CAM wasn't run in that cell, and its energies at those charges are given the same changes. A still larger cell might move a level by up to as much again, either way.", "As the Fermi level rises through the gap, the defect's charge goes from +4 to +2, then +1, then 0, then −1, then −2. (+4/+2) lies 0.42 eV above the valence-band top and 3.67 eV below the conduction-band bottom. It takes more than one electron at once, but there the charge +3 lies 0.02 eV higher, so near that a negative U isn't shown. (+2/+1) lies 0.81 eV above the valence-band top and 3.28 eV below the conduction-band bottom. (+1/0) lies 1.07 eV above the valence-band top and 3.01 eV below the conduction-band bottom. (0/−1) lies 1.61 eV above the valence-band top and 2.47 eV below the conduction-band bottom. (−1/−2) lies 2.64 eV above the valence-band top and 1.44 eV below the conduction-band bottom.", "Counting from the valence-band top, the study from r²SCAN's energies, in HSE06's gap of 3.4 eV, has (+3/+2) at 0.03 eV; (+2/+1) at 0.37 eV; (+1/0) at 0.45 eV; (0/−1) at 0.99 eV; (−1/−2) at 2.04 eV. That puts (+3/+2) 3.35 eV, (+2/+1) 3.01 eV, (+1/0) 2.92 eV, (0/−1) 2.38 eV and (−1/−2) 1.33 eV below HSE06's conduction-band bottom.", "At a charge of −2, it has 4 Zn at 1.94 Å, where S had 4 Zn at 2.33 Å. At a charge of −1, with one unpaired electron and 56% of the atoms' spin on one C, it has 4 Zn at 2.00 to 2.07 Å, where S had 4 Zn at 2.33 Å. At a charge of 0, with two unpaired electrons and 60% of the atoms' spin on one C, it has 4 Zn at 2.08 to 2.26 Å, where S had 4 Zn at 2.33 Å. At a charge of +1, with one unpaired electron and 54% of the atoms' spin on one C, it has 1 S at 1.77 Å and 3 Zn at 2.06 to 2.18 Å, where S had 4 Zn at 2.33 Å (of which 1 Zn is now 3.76 Å away), and lies 1.1 Å off the site, and one S atom has moved 1.1 Å towards the defect's site. At a charge of +2, it has 1 S at 1.69 Å and 2 Zn at 2.07 Å, where S had 4 Zn at 2.33 Å (of which 2 Zn are now 2.82 to 3.88 Å away), and lies 1.2 Å off the site, and one S atom has moved 1.2 Å towards the defect's site.", "The defect's own relaxation in DD-RSH-CAM gained 0.51 eV at +4, 0.08 eV at +3, 0.04 eV at +2, 0.04 eV at +1, 0.05 eV at 0, 0.03 eV at −1 and 0.00 eV at −2.", "At a charge of 0 the defect can capture an electron from the conduction-band bottom, which frees 2.47 eV. The atoms then move, by 4.6 amu^½ Å in mass-weighted distance, and give 0.76 eV to phonons, so the emission peaks at 1.71 eV. Of that relaxation, 0.13 eV is the correction for the cell's size, mostly for the ions' polarisation beyond it. The motion and its forces are only those within the cell. By the forces that set off that motion, the phonons' mean energy is 24 meV, and so the Huang–Rhys factor is 32. That makes the band 0.32 eV wide at half its height in the cold, and 0.48 eV at 300 K. The two states' parabolas cross 0.96 eV up, which is the classical barrier to capture without light. Any error in DD-RSH-CAM's gap passes into these energies. Stiff modes rule the phonons' mean energy, so the Huang–Rhys factor is a lower bound. This hybrid's light wasn't checked against measurement.", "No charge more positive than +4 was calculated, though it may reach one, so a level may be missing. Each charge's spin was chosen at a k-point that splits degenerate levels, and in PBEsol unless another came close there, so a higher one may be the true one. Only the nearest neighbours are listed, so longer bonds may be left out.", "The functionals r²SCAN, HSE06 and DD-RSH-CAM agree that this defect can turn positive (a donor level) or negative (an acceptor level), but not on its charges: in r²SCAN it is stable at a charge of +3, +2, +1, 0, −1 and −2; in HSE06 at +2, +1, 0, −1 and −2; in DD-RSH-CAM at +4, +2, +1, 0, −1 and −2. A level counts here however deep it is, and needn't dope the crystal. Further charges may be stable in DD-RSH-CAM. Of the levels that can be compared, (+1/0) differs most: r²SCAN, HSE06 and DD-RSH-CAM put it 13%, 21% and 26% of the way up their gaps, and differ by 13% of the gap. These results aren't independent: each hybrid starts from r²SCAN's structures and spins and tries no other charge, and r²SCAN takes HSE06's band edges.", "Across a series of dopants on S's site in this crystal, r²SCAN, HSE06 and DD-RSH-CAM mostly agree on the trend of the levels that all three give as values. Among 5 dopants, 12 pairs of those levels have the same charges and lie at least 5% of the gap apart in some functional, and all three put 11 of these pairs in the same order. That leaves out any level that one of them doesn't settle, on which they may agree less."]}, "run_times": {"this_property": ["Our DFT code, r²SCAN DFPT permittivity and Born charges with their ground state (2 atoms, 7×7×7 k-mesh, further k-points of its own for the field's response): 6 s on 4 vCPUs (AMD EPYC).", "Our DFT code, RPA@r²SCAN dielectric matrix at one q-point with its ground state (2 atoms, 2×2×2 k-mesh, 351 empty bands, 150 eV screening cutoff): 2 s on 4 vCPUs (AMD EPYC).", "Our DFT code, DD-RSH-CAM single point (2 atoms, 6×6×6 k-mesh): 6 s on 16 vCPUs (AMD EPYC).", "Our DFT code, r²SCAN single point (2 atoms, 6×6×6 k-mesh): 4 s on 4 vCPUs (AMD EPYC).", "Our DFT code, HSE06 single point (2 atoms, 6×6×6 k-mesh): 4 s on 16 vCPUs (AMD EPYC).", "Our DFT code, r²SCAN single point with band energies (2 atoms, 432 k-points, bands at 4 k-points): 3 s on 4 vCPUs (AMD EPYC).", "Our DFT code, r²SCAN DFPT Γ-point phonons, permittivity and Born charges with their ground state (2 atoms, 7×7×7 k-mesh, further k-points of its own for the field's response): 7 s on 4 vCPUs (AMD EPYC).", "pydefect, finite-size charge corrections, 46 runs: 1 to 5 s each on 4 vCPUs, summing to 1.9 min.", "Its runs, timed or not, include those on the perfect crystal, and the semilocal search for the defect's structures."]}}